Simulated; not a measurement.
{"formula": "MgTiIrAl", "space_group": "F-43m", "property": "surface energy and band edges", "of": {"face": "(1 0 0)", "termination": "half a plane of TiAl, with MgIr at 1.55 Å beneath it as cut"}, "method": {"name": "r²SCAN on a slab, with HSE06 for the band edges that are marked so", "program": "dft", "known_error": "In our tests on ten faces, ionisation energies were on average 0.4 eV off in HSE06 and 0.8 in r²SCAN, and up to 1.1 and 1.7 too low (MgO), and seven faces' affinities 0.3 and 0.4 eV off on average, and up to 0.9 and 1.2; the surface energy is untested."}, "notes": ["The band edges given are the crystal's own.", "The surface stress is rough: in our test on one face of a metal, it went from 0.8 to 1.9 N/m with the mesh and the thickness.", "The cut leaves half of one plane on each side, and a face that ends in a whole plane can have very different values.", "The cut breaks 20.7 Ti–Al (3.11 Å), 10.4 Ir–Al (2.69 Å), 10.4 Mg–Al (2.69 Å), 10.4 Mg–Ir (3.11 Å), 10.4 Mg–Ti (2.69 Å) and 10.4 Ti–Ir (2.69 Å) bonds per nm², for the two new faces together.", "The slab is bare and stoichiometric. A learned potential (PET-OMat) chose its cut and starting positions, from which r²SCAN relaxed it, with its middle held. A reconstruction may have been missed.", "The values leave out spin–orbit coupling.", "The remaining notes are on the crystal's structure and ground state.", "In an intermetallic compound, boride, carbide or silicide of a transition metal, the gap in r²SCAN can be too wide as well as too narrow."], "caution": "Some of these results are doubtful; see the notes after them.", "structure": {"cell": {"a": 6.215}, "sites": [["Mg", "4a", 0, 0, 0], ["Ti", "4c", 0.25, 0.25, 0.25], ["Ir", "4b", 0.5, 0.5, 0.5], ["Al", "4d", 0.75, 0.75, 0.75]], "relaxed_in": "r²SCAN", "starting_structure": "a calculated one from the Open Quantum Materials Database", "slab": {"atoms": 56, "thickness_A": 21.8, "surface_cell": {"a": 6.21, "b": 6.21, "gamma": 90.0}}}, "values": {"surface_energy_J_per_m2": 1.96, "ionisation_energy_eV": 3.54, "electron_affinity_eV": 2.43, "ionisation_energy_hse06_eV": 3.52, "electron_affinity_hse06_eV": 1.9, "work_function_eV": 3.46, "gap_at_face_eV": 0.0, "tensile_surface_stress_averaged_over_directions_N_per_m": 3.4, "outer_atoms_move_out_from_slab_middle_A": {"Ti": -0.39, "Al": -0.37}}, "ground_state": {"method": "r²SCAN", "program": "dft", "energy_above_hull_meV_per_atom": 7, "magnetic_order": "none"}, "notes_on_the_results": {"notes": ["Relaxing moves Mg atoms by up to 2.0 Å, so the values are of a face that has rearranged, and may no longer end as it was cut.", "The face has states of its own at the Fermi level. Moments or a larger reconstruction could open a gap and lower the energy.", "The band edges in HSE06 rest on its gap for the crystal, of 1.62 eV. In our tests on eight semiconductors of Ru or Ir, HSE06's gaps were 0.3 eV wider than measured on average, and r²SCAN's were the nearer in six.", "HSE06 was run on a mesh that is coarse for a slab with no gap, so its band edges are less sure.", "Another cut of this face gives 2.08 J/m², as the mean of its two sides.", "Another cut of this face gives 1.93 J/m², as the mean of its two sides."]}, "run_times": {"this_property": ["The learned potential PET-OMat, first guess at the structure, which DFT may not use (4 atoms): 13 s on 4 vCPUs (AMD EPYC).", "The learned potential PET-OMat, screening and relaxations of candidate slabs, 3 runs (at most 128 atoms): from 29 s (1 face) to 1.7 min (8 faces) on 16 vCPUs (AMD EPYC), summing to 3.0 min.", "r²SCAN relaxation in a fixed cell, 16 runs (cell with vacuum): from 14 s (16 atoms, 81 k-points, 3 steps) to 2.2 min (56 atoms, 45 k-points, 6 steps) on 16 vCPUs (AMD EPYC), summing to 14 min.", "r²SCAN relaxation in a fixed cell, 2 runs (16 k-points, cell with vacuum): 18 s (16 atoms, 6 steps) and 31 s (20 atoms, 5 steps) on 4 vCPUs (AMD EPYC).", "r²SCAN single point, 21 runs: from 17 s (40 atoms, 15 k-points, cell with vacuum) to 1.9 min (56 atoms, 91 k-points, cell with vacuum) on 16 vCPUs (AMD EPYC), summing to 18 min.", "r²SCAN single point, 15 runs: from 8 s (4 atoms, 175 k-points) to 62 s (4 atoms, 3,510 k-points) on 4 vCPUs (AMD EPYC), summing to 6.8 min.", "HSE06 single point with band energies (4 atoms, 6×6×6 k-mesh, bands at 2 k-points): 11 s on 16 vCPUs (AMD EPYC).", "r²SCAN single point with band energies, 2 runs (4 atoms, bands at 1 k-point): 6 s (6×6×6 k-mesh) and 6 s (5×5×5 k-mesh) on 4 vCPUs (AMD EPYC).", "HSE06 single point, 6 runs (cell with vacuum): from 30 s (16 atoms, 25 k-points) to 3.4 min (40 atoms, 16 k-points) on 16 vCPUs (AMD EPYC), summing to 10 min.", "Together these used 13 vCPU-hours.", "These runs were for 6 cuts of its faces together."]}}